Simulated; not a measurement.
{"formula": "SrMnCl4", "space_group": "I4_1/amd", "property": "refractive index and optical absorption", "method": {"name": "r²SCAN+U+rVV10 by independent particles, moved to HSE06's gap, without excitons, local fields, phonons or spin–orbit coupling", "program": "dft", "known_error": "We have no test on magnets, and in our tests on 54 other crystals with direct gaps over 1.2 eV, it missed the refractive index measured below the gap by 3% on average."}, "notes": ["In a magnet one shift for all transitions is crude, and those within an ion's own shell, which colour many such crystals, are missing.", "The onsets share the error of HSE06's gap. We have no test on such salts of divalent manganese, and in our tests on ten ionic halides without moments, to which it gave 4 to 6 eV, HSE06 was 1.1 to 2.6 eV narrower than the measured band gap.", "The remaining notes are on the crystal's structure and ground state.", "In our tests on five chlorides and bromides, the gap in r²SCAN with a U was up to 1.5 eV too narrow.", "r²SCAN+U+rVV10 can choose the wrong magnetic order, or give one to a crystal that really has none."], "caution": "The crystal's structure or ground state is in some doubt; see the notes after the results.", "values": {"refractive_index_at_long_wavelengths": 1.66, "electronic_permittivity": 2.75, "refractive_index_at_589_nm": 1.68, "refractive_index_at_589_nm_by_polarisation": {"across c": 1.67, "along c": 1.71}, "birefringence_at_long_wavelengths": 0.043, "birefringence_at_589_nm": 0.047, "abbe_number": 43, "onset_of_direct_absorption_at_1_per_μm_eV": 5.77, "onset_above_band_gap_eV": 0.05, "onset_of_direct_absorption_at_10_per_μm_eV": 6.1, "direct_absorption_at_589_nm_per_μm": 0, "efficiency_of_an_ideal_solar_cell_0.5_μm_thick_by_direct_absorption_percent": 0.0}, "structure": {"origin_choice": 2, "cell": {"a": 9.218, "c": 8.382}, "sites": [["Sr", "4a", 0, 0.75, 0.125], ["Mn", "4b", 0, 0.25, 0.375], ["Cl", "16h", 0, 0.0622, 0.1845]], "relaxed_in": "r²SCAN+U+rVV10 (U = 1.7 eV on Mn)", "starting_structure": "a calculated one from the Alexandria database"}, "ground_state": {"method": "r²SCAN+U+rVV10", "program": "dft", "energy_above_hull_meV_per_atom": 77, "magnetic_order": "antiferromagnetic"}, "notes_on_the_results": {"notes": ["Every transition is moved up by 0.84 eV, which makes the least direct gap 5.72 eV, as in HSE06. That is also its band gap.", "The transition across r²SCAN+U+rVV10's least direct gap, at Γ, is weak: its Kane energy 2|p|²/m is 0.84 eV, as a mean over polarisations (1.3 across c and 0.00 along c). That is summed over the 2 transitions within about 0.03 eV of the lowest. The first transition at that point whose mean Kane energy is 1 eV or more lies 0.37 eV higher.", "Some polarisation reaches 1 per μm at 5.74 eV, and at 5.91 eV all of them do, a spread of 0.17 eV. By axis, it is first reached at 5.74 eV across c and 5.91 eV along c.", "Up to 13 eV, the mean ε₂, smoothed by 0.1 eV, has peaks of 0.51 at 6.2 eV, 2.2 at 7.1 eV and 4.9 at 9.2 eV.", "The remaining notes are on the crystal's structure and ground state.", "Another structure of this formula, one from Alexandria in space group I4_1/a, lies 54 meV per atom below the crystal."]}, "run_times": {"this_property": ["HSE06 single point with band energies (12 atoms, 3×3×3 k-mesh, bands at 6 k-points, spin-polarised): 49 s on 16 vCPUs (Intel Xeon).", "r²SCAN+U+rVV10 single point with independent-particle optics (12 atoms, 5×5×5 k-mesh, 136 bands, k·p interpolation between the k-points, spin-polarised): 54 s on 16 vCPUs (Intel Xeon).", "r²SCAN+U+rVV10 single point with independent-particle optics (12 atoms, 5×5×5 k-mesh, 1 k-point for the optics, 55 empty bands, spin-polarised): 45 s on 16 vCPUs (Intel Xeon).", "Together these used 39 vCPU-minutes."]}}